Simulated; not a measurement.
{"formula": "V2O4F", "space_group": "Cc", "property": "band gap and magnetic moments under pressure", "method": {"name": "r²SCAN+U (U = 1 eV on V), from cells of slightly less and more volume with the shape and atoms relaxed, at 0 K", "program": "dft", "known_error": "In our tests of r²SCAN on nine mostly stiff crystals without moments, the gap's dE/d ln V was on average 1.0 eV from the measured one and its dE/dP 7 meV per GPa, though a soft crystal's error per GPa can be many times that, and those tests say nothing of a magnet's slopes."}, "notes": ["The remaining notes are on the crystal's structure and ground state.", "r²SCAN+U can choose the wrong magnetic order, or give one to a crystal that really has none.", "A U can give moments to a compound with one d electron that really has none, as it does the metal SrVO₃, and VO₂, whose ions really pair."], "caution": "Some of these results are doubtful; see the notes after them.", "values": {"gap_slope_with_pressure_meV_per_GPa": -14.4, "gap_slope_with_log_volume_eV": 0.6, "least_direct_gap_slope_with_log_volume_eV": 0.89, "log_moment_slope_with_log_volume": 0.25, "hydrostatic_bulk_modulus_GPa": 41.8}, "structure": {"cell": {"a": 6.966, "b": 8.7, "c": 7.202, "beta": 114.46}, "sites": [["V", "4a", 0, 0.0245, 0], ["V", "4a", 0.004, 0.3373, 0.728], ["O", "4a", 0.0051, 0.0544, 0.2252], ["O", "4a", 0.2085, 0.4473, 0.8687], ["O", "4a", 0.3005, 0.0581, 0.0699], ["O", "4a", 0.4285, 0.2789, 0.3713], ["F", "4a", 0.0853, 0.2072, 0.5765]], "relaxed_in": "r²SCAN+U (U = 1 eV on V)", "starting_structure": "a calculated one from the Alexandria database"}, "ground_state": {"method": "r²SCAN+U", "program": "dft", "energy_above_hull_meV_per_atom": 61, "band_gap_eV": 1.36, "magnetic_order": "antiferromagnetic"}, "notes_on_the_results": {"notes": ["With 2% less and more volume (steps of 0.02 in ln V), and the shape and atoms relaxed, in the same magnetic order, the pressure changes by +0.80 and −0.87 GPa, which is a bulk modulus of 41.8 GPa. Each 1% of volume changes a by 0.83%, b by −0.03% and c by 0.44%, and the angles too.", "The r²SCAN+U gap changes by −13 meV when squeezed and by +11 meV when stretched, so dE/d ln V is 0.60 eV and dE/dP is −14.4 meV per GPa.", "The least direct gap changes by −17 meV when squeezed and by +18 meV when stretched, so its dE/d ln V is 0.89 eV and its dE/dP is −21.3 meV per GPa.", "The integral of the spin density's size, which is 0.19 μB per atom, changes by −0.44% when squeezed and by +0.54% when stretched, so d ln m/d ln V is 0.25.", "Its elastic constants didn't settle whether the structure is mechanically stable, and these results are for it with its symmetry kept.", "A slope of under 1 eV in the volume is within the method's error, so even its sign is unsure."]}, "run_times": {"this_property": ["r²SCAN+U relaxation in a fixed cell, 11 runs (28 atoms, 120 k-points, spin-polarised): from 1.9 min (4 steps) to 5.5 min (12 steps) on 16 vCPUs (AMD EPYC), summing to 36 min.", "r²SCAN+U single point with band energies, 3 runs (28 atoms, 120 k-points, spin-polarised): from 59 s (bands at 40 k-points) to 90 s (bands at 80 k-points) on 16 vCPUs (AMD EPYC), summing to 3.7 min.", "Together these used 11 vCPU-hours."]}}